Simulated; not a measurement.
{"title": "Selective deposition: a molecule's loss from a full layer of AcOH [acetic acid] on bare cubic TaN(100), distorted, by H₂ [hydrogen]", "notation": "A star marks what is bound to the surface. Where an atom or a bond is called the face's, it may be the layer's.", "scope": "Only a few sorts of loss were searched, and “the by-product” is whatever leaves the layer. The co-reactant has to react within the layer. Any that splits elsewhere on the metal and diffuses in is left out. No other isomer of what leaves was searched.", "series": [{"series": "Selective deposition: a molecule's loss from a layer of AcOH [acetic acid] on each surface, by H₂ [hydrogen]", "what_changes": "the surface"}, {"series": "Selective deposition: a molecule's loss from a layer of each inhibitor on bare cubic TaN(100), distorted, by H₂ [hydrogen]", "what_changes": "the inhibitor"}, {"series": "Selective deposition: a molecule's loss from a layer of AcOH [acetic acid] on bare cubic TaN(100), distorted, by each co-reactant", "what_changes": "the co-reactant"}], "method": {"slab": "The slab was cut from the bulk crystal, with 3 atomic layers. The lowest is held at the bulk's places. The best arrangements from annealing with the learned potential PET-MAD-S were at most 0.01 eV lower in DFT. It carries a layer of C₂H₃O₂ from AcOH, held by O–Ta bonds (AcOH → C₂H₃O₂* + ½ H₂), with 8 in the cell, or 5.2 per nm². Learned potentials proposed that packing, and it's full by our own criterion. For each sort of loss up to three molecules were tried, from the half that the potential finds better held (or the nearest pairs, for a disulfide), and the easiest is given. A weaker one may go sooner, and the last ones later. For this record DFT relaxed all but the 32 held atoms of the slab's 152 (Ta₄₈C₁₆H₂₄N₄₈O₁₆), in a periodic cell of 12.41 by 12.41 Å at 90° (1.54 nm²) that is 25 Å high.", "dft": "Plane-wave PAW DFT, with a cutoff of 540 eV (around which the plane waves fade out), a 3×3 mesh of k-points centred on Γ, Gaussian smearing of 0.2 eV and a dipole correction. Each gas is one molecule in a box, at the same cutoff. Structures were converged on r²SCAN+rVV10's own forces, to 0.03 eV/Å unless a doubt says otherwise, by our optimiser, in which a learned potential only chooses the next point. Each energy is then a single point with a search for lower electronic states, magnetic ones included. The values in optB88-vdW, rev-vdW-DF2 and RPBE are such single points on r²SCAN+rVV10's structures, and not those methods' own minima or saddles. RPBE has no dispersion term, so can put a state that dispersion binds, as it does a large adsorbed molecule, far too high.", "search_for_poses": "The bound state is the lowest unreacted one that the searches for reactions met, so only places near the reacting sites were tried.", "search_for_reactions": "The sorts of reaction were chosen by rule, from the molecule's groups and the face's sites. Each was searched with the potential PET-MAD (PET-MAD-S 1.6, learned from r²SCAN without spin), with D3(BJ) added, from many docked starts at a few sites of each kind, by climbing from half-made bonds and by driving them. It would flatten this face, so its forces on the face's atoms were shifted to vanish at DFT's structure. DFT followed the likeliest paths of the likeliest sorts, going by their tops and by how firmly their products are held. A product is its own path's, and a lower one may lie at another site. A saddle has a negative curvature in DFT, and was followed down on both sides. No barrier was searched for between the gas, the bound state and a path's own start. A lower path, or another reaction altogether, may exist.", "warnings": "The optimiser's points go through the program's interface for dynamics, which can warn of a trajectory's energy whenever the search jumps to an unrelated structure. A real change of electronic state at a given structure shows against its single point, and is then listed as a doubt.", "states": "All of these are r²SCAN+rVV10's, unless a key names another method. An atom's number is its place in the cell, and a bonded neighbour is any atom within about 1.3 times the sum of the covalent radii, which at a saddle can be a mere contact. Energies count from the surface before the step, with any arriving gas far away. An imaginary wavenumber is from DFT's curvature along a direction that the optimiser's model gave, so its size is a lower limit. Atoms' moments are Hirshfeld's. Where a molecule has no bound empty level, its LUMO is a state of its box. The dipole is the whole cell's, and is positive where its positive end is on top. Lists of vibrations hold the other atoms still, and so can give a smaller imaginary one. Positions are those of the molecule and the atoms that hold it, with the vacuum along +z."}, "known_errors": ["This method's transition states missed our check against measurements: r²SCAN+rVV10 put 18 of 19, mostly of small molecules on silicon and metals, lower against the gas than experiments do, and was off by 0.38 eV on average (76% of their mean size, or 3.7 decades in a rate at 250 °C), and rev-vdW-DF2 by 0.30 eV (59%). A second check judged r²SCAN+rVV10's mean errors by pass marks that we fixed beforehand. Its measurements are mostly of small molecules, and its desorptions mostly of weakly bound ones, near 200 K. The 55 free-energy barriers to desorption from metals were 22% off, mostly too high, which passes, but is no better than guessing one value for all (rev-vdW-DF2 was 30% off, mostly too low, and misses). Without Au and Ag r²SCAN+rVV10's error is 32%, which would miss. The 31 on bare oxides and graphite were 18% off, which passes (rev-vdW-DF2 was 29% off, and misses). The 20 prefactors of desorption were 1.5 decades off, mostly too high, which only just passes, but is no better than guessing one value for all. The 16 free-energy barriers to a first reaction on metals were 26% off, mostly too low, which misses (rev-vdW-DF2 was 26% off, mostly too low, and misses). The 14 free-energy barriers to a layer's decomposition on metals were 51% off, mostly too high, which misses, and is no better than guessing one value for all (rev-vdW-DF2 was 50% off, and misses). The worst was four times too high, in a perfect layer that left its fragments no free site, and 3 more layers gave no value. The 10 chances that a precursor reacts at a collision were 4.2 decades off, too high in 8, which misses, and is no better than guessing one value for all (rev-vdW-DF2 was 4.0 decades off, too high in 8, and misses). About half of those references are our estimates from the dose that saturates a face, whereas the calculation is for its best site. The 12 chances that H₂ or CH₄ reacts at a collision with a metal were 1.6 decades off, too high in 12, which passes (rev-vdW-DF2 was 1.0 decades off, too high in 10, and passes). The 43 full layers' densities were 27% off, which misses. On metals the outcome was right for 42 of 43 molecules that react on heating, and 18 of 27 that leave whole, which misses. Another 5 of its slowest cases hadn't ended. No rate was checked for a precursor of Mo, Ru or Hf, on a native oxide, or for any precursor on a layer.", "Outside the rates, energies are electronic ones, extrapolated to no smearing, with no zero-point, thermal or entropy terms and no spin–orbit coupling. They hold for this slab and coverage, and the slab's size wasn't varied for this case.", "The layer is one small, perfect patch, and its neighbours' rearranging adds noise to every energy. A molecule beside a gap, a step or an earlier loss may go much sooner. One that has made further bonds to the face or to its neighbours, which this layer leaves out, may go much later.", "These are calculated steps on ideal slabs, and no forecast of whether or where a film grows, even where the methods agree. A rule that we built on such steps called 22 of 50 published cases of selective deposition rightly (44%), where always saying “no selectivity” gets 25.", "The TaN(100) slab isn't in its lowest form. The values here count from the slab as it was prepared, unless they say otherwise. We didn't test whether a state has taken a lower form.", "Our TaN(100) has only three planes, which may be too few. "], "doubts": ["Real cubic TaN has vacancies. This perfect, thin slab distorts, which lifts one top N in four and lowers the energy by about 0.17 eV for each top Ta. That pattern is this cell's, not a measured one, and an adsorbate can change it."], "binding": {"value": {"quantity": "adsorption energy, which is negative where it binds. With its sign turned it's the barrier to desorption, if none lies in the way of adsorption", "eV": {"r²SCAN+rVV10": -0.07, "optB88-vdW": -0.08, "rev-vdW-DF2": -0.05, "RPBE": 0.19}, "agreement": "The slab's 3 methods with dispersion agree on the sign, and span 0.03 eV, about a value near zero. RPBE, without dispersion, has the opposite sign to r²SCAN+rVV10."}, "held_by": "no bond or hydrogen bond, going by distances", "shortest_distances_Å": {"its H to the face's O": 2.65}, "states": {"the surface alone": {"bonded_neighbours_Å": {"O100": "C98 1.27, Ta71 2.13", "O120": "C119 1.27, Ta70 2.13"}, "bader_charges_e": {"O100": -1.25, "O120": -1.25}, "work_function_eV": 2.17, "dipole_e_Å": 0.97}, "the free molecule": {"bonded_neighbours_Å": {"H153": "H154 0.74"}, "bader_charges_e": {"H153": 0.0}, "homo_lumo_gap_eV": {"r²SCAN+rVV10": 10.91}}, "the bound molecule": {"bonded_neighbours_Å": {"O100": "C98 1.27, Ta71 2.13", "O120": "C119 1.27, Ta70 2.13", "H153": "H154 0.75"}, "bader_charges_e": {"O100": -1.25, "O120": -1.25, "H153": 0.06, "sum over the atoms from the gas": 0.0}, "work_function_eV": 2.2, "dipole_e_Å": 0.95}}, "vibrations": {"method": "r²SCAN+rVV10, harmonic, with imaginary wavenumbers written as negative", "moving_atoms": "H2", "zero_point_energy_less_the_reactants_eV": 0.08, "wavenumbers_per_cm": [4362, 391, 306, 273, 190, 181]}, "positions_Å": "Ta70 7.68 -4.74 10.30; Ta71 7.68 -1.46 10.30; C98 7.91 0.01 12.96; O100 7.82 -1.12 12.39; C119 7.92 -6.22 12.96; O120 7.82 -5.09 12.40; H153 7.07 -3.14 14.02; H154 6.84 -3.11 14.73"}, "reactions": [{"sort": "the group's replacement by the co-reactant", "equation": "C₂H₃O₂* + H₂ → AcOH + H*", "reacting_bonds": {"where_the_path's_search_began": "at a Ta atom bonded to five N and one O, for the third molecule that was tried", "bonds_to_form": ["H154–O100"], "bonds_to_break": ["H153–H154"], "pairs_that_the_search_drew_together": ["H153–Ta71"], "bonds_free_to_break_or_stay": ["O99–Ta72", "O100–Ta71"]}, "outcome": "Two saddles were found on the path.", "doubts": ["Some of these results are doubtful; see the notes after them."], "values": [{"quantity": "barrier, from the bound molecule to the highest saddle", "eV": {"r²SCAN+rVV10": 1.23, "optB88-vdW": 1.21, "rev-vdW-DF2": 1.2, "RPBE": 1.15}, "agreement": "The slab's 3 methods with dispersion span 0.03 eV, or 2% of r²SCAN+rVV10's value."}, {"quantity": "energy of the highest saddle, from the reactants apart", "eV": {"r²SCAN+rVV10": 1.16, "optB88-vdW": 1.13, "rev-vdW-DF2": 1.15, "RPBE": 1.35}, "agreement": "The slab's 3 methods with dispersion agree on the sign, and span 0.03 eV, or 3% of r²SCAN+rVV10's value. RPBE, without dispersion, has the same sign as r²SCAN+rVV10."}, {"quantity": "reaction energy with all the products on the surface, from the reactants apart", "eV": {"r²SCAN+rVV10": 0.94, "optB88-vdW": 0.96, "rev-vdW-DF2": 0.93, "RPBE": 1.15}, "agreement": "The slab's 3 methods with dispersion agree on the sign, and span 0.03 eV, or 3% of r²SCAN+rVV10's value. RPBE, without dispersion, has the same sign as r²SCAN+rVV10."}, {"quantity": "reaction energy with the by-product in the gas, from the reactants apart", "eV": {"r²SCAN+rVV10": 2.8, "optB88-vdW": 2.81, "rev-vdW-DF2": 2.64, "RPBE": 1.71}, "agreement": "The slab's 3 methods with dispersion agree on the sign, and span 0.17 eV, or 6% of r²SCAN+rVV10's value. RPBE, without dispersion, has the same sign as r²SCAN+rVV10."}, {"quantity": "desorption energy of the by-product, which includes the surface's relaxation afterwards, with no barrier searched for", "eV": {"r²SCAN+rVV10": 1.86, "optB88-vdW": 1.85, "rev-vdW-DF2": 1.71, "RPBE": 0.56}, "agreement": "The slab's 3 methods with dispersion agree on the sign, and span 0.15 eV, or 8% of r²SCAN+rVV10's value. RPBE, without dispersion, has the same sign as r²SCAN+rVV10."}], "states": [{"state": "the path's start", "is": "a minimum", "energy_eV": -0.07, "lengths_Å": {"H154–O100": 3.22, "H153–H154": 0.75, "H153–Ta71": 4.13, "O99–Ta72": 2.12, "O100–Ta71": 2.13}, "bonded_neighbours_Å": {"Ta71": "O100 2.13, N82 2.14, N83 2.19, N87 2.21, N55 2.24, N86 2.27", "Ta72": "O99 2.12, N84 2.14, N83 2.19, N87 2.21, N56 2.23, N88 2.27", "O99": "C98 1.27, Ta72 2.12", "O100": "C98 1.27, Ta71 2.13", "H153": "H154 0.75", "H154": "H153 0.75"}, "bader_charges_e": {"Ta71": 2.1, "Ta72": 2.1, "O99": -1.25, "O100": -1.25, "H153": 0.06, "H154": -0.06, "sum over the atoms from the gas": 0.0}, "work_function_eV": 2.2, "dipole_e_Å": 0.95}, {"state": "saddle 1", "is": "a saddle", "energy_eV": 1.16, "lengths_Å": {"H154–O100": 1.93, "H153–H154": 0.75, "H153–Ta71": 2.54, "O99–Ta72": 2.04, "O100–Ta71": 3.26}, "angles_deg": {"H153–H154–O100": 169, "Ta71–O100–H154": 52}, "imaginary_wavenumber_per_cm": 191, "bonded_neighbours_Å": {"Ta71": "N82 2.14, N55 2.15, N83 2.17, N87 2.19, N86 2.28", "Ta72": "O99 2.04, N84 2.15, N83 2.19, N87 2.22, N88 2.25, N56 2.26", "O99": "C98 1.30, Ta72 2.04", "O100": "C98 1.23", "H153": "H154 0.75", "H154": "H153 0.75"}, "bader_charges_e": {"Ta71": 2.01, "Ta72": 2.19, "O99": -1.26, "O100": -1.25, "H153": -0.05, "H154": 0.05}, "moments_muB": {"cell": 0.78, "Ta71": 0.03, "Ta72": 0.01, "O99": 0.0, "O100": 0.0, "H153": 0.0, "H154": 0.0}, "work_function_eV": 2.37, "dipole_e_Å": 0.84}, {"state": "intermediate 1", "is": "a minimum", "energy_eV": 0.95, "lengths_Å": {"H154–O100": 1.85, "H153–H154": 0.79, "H153–Ta71": 2.03, "O99–Ta72": 2.02, "O100–Ta71": 3.86}, "other_bonds_since_the_reactants": "Ta71–H154 formed"}, {"state": "saddle 2", "is": "a saddle", "energy_eV": 1.01, "lengths_Å": {"H154–O100": 1.34, "H153–H154": 0.92, "H153–Ta71": 1.9, "O99–Ta72": 2.08, "O100–Ta71": 3.68}, "angles_deg": {"H153–H154–O100": 161, "Ta71–O100–H154": 17}, "imaginary_wavenumber_per_cm": 509, "bonded_neighbours_Å": {"Ta71": "H153 1.90, N82 2.14, N83 2.19, N87 2.21, N55 2.22, N86 2.24", "Ta72": "O99 2.08, N84 2.15, N83 2.19, N87 2.21, N56 2.23, N88 2.25", "O99": "C98 1.27, Ta72 2.08", "O100": "C98 1.25", "H153": "H154 0.92, Ta71 1.90", "H154": "H153 0.92"}, "bader_charges_e": {"Ta71": 2.0, "Ta72": 2.16, "O99": -1.28, "O100": -1.2, "H153": -0.4, "H154": 0.41}, "work_function_eV": 2.3, "dipole_e_Å": 0.86}, {"state": "the path's end", "is": "a minimum", "energy_eV": 0.94, "lengths_Å": {"H154–O100": 1.06, "H153–H154": 1.24, "H153–Ta71": 1.83, "O99–Ta72": 2.12, "O100–Ta71": 3.75}, "bonded_neighbours_Å": {"Ta71": "H153 1.83, N82 2.13, N83 2.20, N87 2.22, N86 2.22, N55 2.28", "Ta72": "O99 2.12, N84 2.16, N83 2.20, N87 2.20, N56 2.22, N88 2.24", "O99": "C98 1.24, Ta72 2.12", "O100": "H154 1.06, C98 1.29", "H153": "Ta71 1.83", "H154": "O100 1.06"}, "bader_charges_e": {"Ta71": 2.04, "Ta72": 2.1, "O99": -1.28, "O100": -1.2, "H153": -0.5, "H154": 0.57}, "work_function_eV": 2.16, "dipole_e_Å": 0.98}, {"state": "the surface after the step", "is": "a minimum", "lengths_Å": {"H153–Ta71": 1.79}, "bonded_neighbours_Å": {"Ta71": "H153 1.79, N82 2.12, N83 2.19, N87 2.22, N86 2.22, N55 2.34", "Ta72": "N56 2.10, N84 2.13, N83 2.17, N87 2.19, N88 2.24", "H153": "Ta71 1.79"}, "bader_charges_e": {"Ta71": 2.08, "Ta72": 1.96, "H153": -0.47}, "moments_muB": {"cell": 0.81, "Ta71": 0.0, "Ta72": 0.07, "H153": 0.0}, "work_function_eV": 2.37, "dipole_e_Å": 0.84}, {"state": "the leaving gas", "is": "a molecule of C₂H₄O₂", "lengths_Å": {"H154–O100": 0.97}, "bonded_neighbours_Å": {"O99": "C98 1.20", "O100": "H154 0.97, C98 1.36", "H154": "O100 0.97"}, "bader_charges_e": {"O99": -1.23, "O100": -1.15, "H154": 0.59}, "homo_lumo_gap_eV": {"r²SCAN+rVV10": 6.05}}], "vibrations_at_its_top": {"method": "r²SCAN+rVV10, harmonic, with imaginary wavenumbers written as negative", "moving_atoms": "C2H5O2", "zero_point_energy_less_the_reactants_eV": 0.09, "wavenumbers_per_cm": [4202, 3134, 3105, 3031, 1660, 1467, 1461, 1369, 1323, 1044, 1025, 944, 728, 647, 601, 577, 515, 420, 345, 258, 193, 157, 153, 121, 80, 78, -211]}, "positions_Å": {"saddle 1": "N55 7.76 10.69 8.11; N56 7.74 14.13 8.09; Ta71 7.68 10.93 10.24; Ta72 7.70 13.92 10.33; N82 6.32 9.31 10.49; N83 6.13 12.41 10.56; N84 6.30 15.54 10.45; N86 9.26 9.30 10.28; N87 9.31 12.39 10.37; N88 9.26 15.53 10.29; C97 7.46 13.97 14.70; C98 7.45 13.29 13.35; O99 7.79 14.07 12.37; O100 7.16 12.10 13.24; H101 7.25 15.03 14.60; H102 8.46 13.86 15.12; H103 6.75 13.48 15.37; H153 8.16 9.75 12.44; H154 7.94 10.41 12.74", "the surface after the step": "N55 7.74 10.68 8.05; N56 7.77 14.13 8.09; Ta71 7.73 10.88 10.38; Ta72 7.71 13.89 10.18; N82 6.33 9.29 10.51; N83 6.18 12.41 10.58; N84 6.34 15.49 10.53; N86 9.27 9.29 10.31; N87 9.32 12.42 10.38; N88 9.27 15.51 10.31; H153 7.79 10.94 12.16"}, "notes_on_the_results": {"doubts": ["The single point of saddle 1 has a force of 0.20 eV/Å, where the run that made its structure had 0.02. That run had no spin, and the single point has moments.", "The single point of the surface after the step has a force of 0.28 eV/Å, where the run that made its structure had 0.02. That run had no spin, and the single point has moments."]}}], "rates": {"about": "Rates are by transition-state theory, from each named method's energies on r²SCAN+rVV10's structures, with a value for each temperature. The spread is the range of the methods' logarithms. rev-vdW-DF2 and optB88-vdW are close kin, so their agreement shows little. Gases are ideal, with their translation, rigid rotation, symmetry number and spin. Calculated vibrations are r²SCAN+rVV10's harmonic ones, of the whole molecule and of the surface's light atoms that it engages. A small imaginary one counts as real, and any under 50 cm⁻¹ is raised to that. Every site is taken to cover 0.2 nm², to match the calculated one, to ignore its neighbours and to trap each molecule that strikes it while it's empty. Desorption follows from that by detailed balance. “At once” marks a constant over kT/h, about 10¹³ s⁻¹, where this theory fails and no spread is given. A reaction's rate is how fast an unreacted site is converted for good, if that were its only reaction. A layer's group that leaves as a molecule counts as lost only once it's in the gas. The rate includes the wait for a molecule, so it can't exceed the collisions, and methods that all reach that limit may still differ on the barrier. Tunnelling, other conformers and a weakly bound molecule's free gliding are left out, so the spread isn't the whole error. These are single steps on an ideal face, and not rates of growth.", "celsius": [150, 250, 350, 450], "gas_pressure_Pa": 10, "log10_collisions_with_a_site_per_second": [5.3, 5.2, 5.2, 5.1], "the_whole_molecule": {"vibrations": "calculated", "entropy_of_adsorption_J_per_mol_K_at_250_C_and_1_bar": -90, "desorption": {"log10_rate_constant_per_second": {"r²SCAN+rVV10": ["at once", "at once", "at once", "at once"], "rev-vdW-DF2": ["at once", "at once", "at once", "at once"], "optB88-vdW": ["at once", "at once", "at once", "at once"]}}, "log10_share_of_sites_taken_if_it_did_not_react": {"r²SCAN+rVV10": [-8.8, -8.8, -8.7, -8.7], "rev-vdW-DF2": [-9.0, -9.0, -8.9, -8.9], "optB88-vdW": [-8.6, -8.7, -8.7, -8.6], "spread": [0.4, 0.3, 0.2, 0.3]}}, "reactions": [{"equation": "C₂H₃O₂* + H₂ → AcOH + H*", "vibrations": "calculated", "over_its_transition_state_from_the_bound_molecule": {"log10_prefactor_per_second_at_250_C": 12.4, "arrhenius_activation_energy_eV_at_250_C": {"r²SCAN+rVV10": 1.24, "rev-vdW-DF2": 1.2, "optB88-vdW": 1.22}, "log10_rate_constant_per_second": {"r²SCAN+rVV10": [-2.3, 0.5, 2.4, 3.8], "rev-vdW-DF2": [-1.9, 0.8, 2.7, 4.0], "optB88-vdW": [-2.0, 0.7, 2.6, 4.0], "spread": [0.4, 0.3, 0.3, 0.2]}}, "log10_reverse_rate_constant_per_second": {"r²SCAN+rVV10": [11.5, 11.9, 12.3, 12.5], "rev-vdW-DF2": [11.5, 12.0, 12.3, 12.6], "optB88-vdW": [12.1, 12.5, 12.7, 12.9], "spread": [0.6, 0.6, 0.4, 0.4]}, "desorption_of_its_by_product": {"log10_prefactor_per_second_at_250_C": 18.1, "arrhenius_activation_energy_eV_at_250_C": {"r²SCAN+rVV10": 1.81, "rev-vdW-DF2": 1.66, "optB88-vdW": 1.8}, "log10_rate_constant_per_second": {"r²SCAN+rVV10": [-3.4, 0.7, 3.5, 5.5], "rev-vdW-DF2": [-1.6, 2.2, 4.7, 6.5], "optB88-vdW": [-3.3, 0.8, 3.6, 5.5], "spread": [1.8, 1.5, 1.2, 1.0]}}, "log10_chance_that_a_colliding_molecule_reacts_before_it_leaves": {"r²SCAN+rVV10": [-31.3, -24.7, -20.3, -17.1], "rev-vdW-DF2": [-29.3, -23.1, -19.0, -16.0], "optB88-vdW": [-31.4, -24.8, -20.4, -17.2], "spread": [2.1, 1.7, 1.4, 1.2]}, "log10_rate_per_site_per_second": {"r²SCAN+rVV10": [-26.0, -19.5, -15.1, -12.0], "rev-vdW-DF2": [-24.1, -17.9, -13.8, -10.9], "optB88-vdW": [-26.2, -19.6, -15.2, -12.1], "spread": [2.1, 1.7, 1.4, 1.2]}}]}, "run_times": ["r²SCAN+rVV10 relaxation, with the learned potential PET-MAD choosing the steps, 4 runs (146 to 154 atoms): 767 to 4,157 s each on 16 vCPUs (AMD EPYC, Intel Xeon).", "r²SCAN+rVV10 single point, with a search for lower electronic states, 9 runs (146 to 154 atoms): 906 to 3,353 s each on 32 vCPUs (AMD EPYC, Intel Xeon).", "r²SCAN+rVV10 relaxation of a molecule in the DFT code, with the learned potential PET-MAD choosing the steps, 2 runs (2 to 8 atoms): 13 to 53 s each on 8 vCPUs (AMD EPYC, Intel Xeon).", "r²SCAN+rVV10 single point of a molecule in the DFT code, with a search for lower electronic states, 2 runs (2 to 8 atoms): 18 to 47 s each on 8 vCPUs (AMD EPYC, Intel Xeon).", "search for the step's paths with the learned potential PET-MAD and D3(BJ) (154 atoms): 3,685 s on 32 vCPUs (Intel Xeon).", "r²SCAN+rVV10 search for saddles and their ends in the DFT code, with the learned potential PET-MAD choosing the steps (154 atoms): 38,780 s on 16 vCPUs (Intel Xeon).", "anneals by molecular dynamics, and relaxations with a learned potential, and not DFT (146 atoms): 76 s on one shared H100.", "rev-vdW-DF2 single point of a molecule in the DFT code, with a search for lower electronic states, 2 runs (2 to 8 atoms): 10 to 22 s each on 8 vCPUs (AMD EPYC, Intel Xeon).", "optB88-vdW single point of a molecule in the DFT code, with a search for lower electronic states, 2 runs (2 to 8 atoms): 10 to 21 s each on 8 vCPUs (AMD EPYC, Intel Xeon).", "RPBE single point of a molecule in the DFT code, with a search for lower electronic states, 2 runs (2 to 8 atoms): 6 to 13 s each on 8 vCPUs (AMD EPYC, Intel Xeon).", "rev-vdW-DF2 single point, with a search for lower electronic states (152 atoms): 1,293 s on 32 vCPUs (Intel Xeon).", "optB88-vdW single point, with a search for lower electronic states (152 atoms): 1,482 s on 32 vCPUs (Intel Xeon).", "RPBE single point, with a search for lower electronic states (152 atoms): 601 s on 32 vCPUs (AMD EPYC).", "rev-vdW-DF2 single points on 5 structures in the DFT code, with a search for lower electronic states (154 atoms): 3,487 s on 32 vCPUs (Intel Xeon).", "optB88-vdW single points on 5 structures in the DFT code, with a search for lower electronic states (154 atoms): 2,394 s on 32 vCPUs (AMD EPYC).", "RPBE single points on 5 structures in the DFT code, with a search for lower electronic states (154 atoms): 4,370 s on 32 vCPUs (Intel Xeon).", "r²SCAN+rVV10 force constants by finite differences in the DFT code, 5 runs (146 to 154 atoms): 855 to 6,268 s each on 16 vCPUs (AMD EPYC, Intel Xeon).", "r²SCAN+rVV10 force constants by finite differences in the DFT code, 2 runs (2 to 8 atoms): 25 to 145 s each on 8 vCPUs (AMD EPYC)."]}